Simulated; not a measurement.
{"formula": "Tl3CeSb2Se6", "space_group": "C2/m", "property": "effective masses", "method": {"name": "r²SCAN+rVV10 without spin–orbit coupling or phonons, as the bare bands' conductivity masses, averaged over each edge's carriers at 300 K", "program": "The DFT code and BoltzTraP2 26.3.1", "known_error": "We have no test on magnets or on bands as narrow as its holes', whose masses depend strongly on the functional, and whose real carriers often hop as small polarons."}, "notes": ["A carrier's mass is the harmonic mean over directions.", "The distance to the next band is the least at one k-point, among the states within 0.1 eV of the edge.", "A density-of-states mass is that of one band with both spins which would hold as many carriers.", "The moments are held in their order, which a real crystal may have lost at 300 K. Another order, even of nearly the same energy, can halve or double a heavy mass.", "Values are capped at 50 mₑ. A heavier mass is only rough, and the interpolation's noise can make it far too light.", "Coordinates of k are in the reciprocal axes of the conventional cell.", "The remaining notes are on the crystal's structure and ground state.", "r²SCAN leaves the 4f electron of trivalent Ce at the Fermi level, which can make an insulator a metal. A partly filled 4f shell has several states in r²SCAN, and a calculation can end in one that is up to 0.1 eV per atom above the lowest.", "The ground state's two gaps alone don't show whether spin–orbit coupling has inverted the bands.", "Beside the open 4f shell of trivalent Ce, Eu or Yb, the gap in r²SCAN+rVV10 usually opens at the 4f levels, and was 4 to 8 times too narrow in our tests on five oxides.", "With spin–orbit coupling a gap in r²SCAN+rVV10 is usually too narrow, unless the bands are inverted, so it needn't be nearer the real one than the gap without.", "r²SCAN+rVV10 can choose the wrong magnetic order, or give one to a crystal that really has none."], "caution": "Some of these results are doubtful; see the notes after them.", "structure": {"cell": {"a": 7.329, "b": 12.662, "c": 7.928, "beta": 107.86}, "sites": [["Tl", "2a", 0, 0, 0], ["Tl", "4g", 0, 0.3366, 0], ["Ce", "2d", 0, 0.5, 0.5], ["Sb", "4h", 0, 0.1663, 0.5], ["Se", "4i", 0.2266, 0, 0.7087], ["Se", "8j", 0.2428, 0.3292, 0.714]], "relaxed_in": "r²SCAN+rVV10", "starting_structure": "a calculated one from the Alexandria database"}, "values": {"electron_mass_mₑ": 0.22, "electron_masses_by_direction_mₑ": {"at 7° from [10−1]": 0.13, "along b": 0.34, "at 11° from [101]": 0.36}, "electron_density_of_states_mass_mₑ": 0.19, "effective_density_of_conduction_states_at_300_K_per_cm3": 2.1e+18, "conduction_bottom_at": "zone-boundary point k = (0, 1, 0)", "distance_to_the_next_conduction_band_of_its_spin_eV": 0.64, "distance_to_the_conduction_bottom_of_the_other_spin_eV": 0.02, "hole_mass_mₑ": "over 50", "hole_masses_by_direction_mₑ": {"at 4° from the normal to the ab plane": "over 50", "at 4° from a": "over 50", "along b": "over 50"}, "hole_density_of_states_mass_mₑ": 20, "effective_density_of_valence_states_at_300_K_per_cm3": 2.3e+21, "valence_top_at": "zone-boundary point k = (0, 1, 0.5)", "distance_to_the_next_valence_band_of_its_spin_eV": 0.74, "distance_to_the_valence_top_of_the_other_spin_eV": 0.71}, "ground_state": {"method": "r²SCAN+rVV10", "program": "dft", "energy_above_hull_meV_per_atom": 8, "magnetic_order": "ferromagnetic", "kind_of_order_is_decided_in_this_method": false}, "notes_on_the_results": {"notes": ["Spin–orbit coupling, which is left out, takes much of r²SCAN+rVV10's gap, so the real masses may be far from these, and even several times lighter.", "Holes, whose edge lies at the zone-boundary point k = (0, 1, 0.5): 490 mₑ at 4° from the normal to the ab plane, 740 at 4° from a and 880 along b, with a harmonic mean of 660. Their density-of-states mass, that of one band with both spins which would hold as many carriers as all their valleys do, is 20.4 mₑ. At the edge's own wavevector, the next band of its spin lies 1.25 eV lower. Among the states within 0.1 eV of the edge, that vertical distance falls to about 0.74 eV. The other spin's edge lies about 0.71 eV lower.", "HSE06 puts the valence top at Γ, so the holes' masses may differ from these.", "The gap of these bands, 0.17 eV, is well under HSE06's, 1.13, so a light band's mass is probably too light.", "The conduction band may be cerium's 4f, which r²SCAN misplaces.", "The remaining notes are on the crystal's structure and ground state.", "The magnetic order is undecided, since the lowest states are too close to rank with confidence. The spins lie 7.3 Å or more apart and hardly couple, so they would be paramagnetic at all but the lowest temperatures."]}, "run_times": {"this_property": ["r²SCAN+rVV10 single point with band energies, 6 runs (12 atoms, 120 k-points, spin-polarised): from 84 s (bands at 196 k-points) to 2.7 min (bands at 320 k-points) on 16 vCPUs (Intel Xeon), summing to 11 min.", "BoltzTraP2, band interpolation and Boltzmann transport (12 atoms, 3 bands, 713 irreducible k-points): 20 s on 4 vCPUs (AMD EPYC).", "Together these used 3.1 vCPU-hours."]}}